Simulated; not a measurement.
{"material": "amorphous Hf₇₄Ti₂₆ oxide", "nominal_atomic_percent": {"Hf": 24.67, "O": 66.67, "Ti": 8.67}, "how_its_cells_were_made": "The learned potential PET-MAD-S 1.6 cooled 6 melts of about 102 atoms (starting temperature 4100 to 4500 K) at 90 to 99 K/ps, with its pressure corrected to DFT's, to 45% of their starting temperature, and then to 300 K in a few ps. VASP, in r²SCAN+rVV10 without spin, then relaxed each glass's atoms and volume at 0 K. Springs kept the hot anions from pairing. So fast a quench leaves more disorder than a real glass has, and the composition may really crystallise or unmix.", "cells": 6, "density": {"method": "The volume that VASP's r²SCAN+rVV10 gave after the learned potential's quench.", "known_error": "It was 4% from the measured density (root mean square) in 45 oxide glasses and dense films.", "g_per_cm3": 8.19}, "thermal_conductivity": {"method": "Calculated by the harmonic theory of Allen and Feldman, in r²SCAN+rVV10 without spin, by our plane-wave PAW DFT code. That relaxed each cell's atoms again at its volume, to 0.003 eV/Å, and found its force constants by perturbation theory, at 500 eV and Γ. They were interpolated to 4×4×4 wavevectors, with the long-ranged forces of the Born charges. A mode's diffusivity sums its couplings to the others by the heat flux, and we gave that sum's delta function a Gaussian's standard deviation of 1.1 to 1.2 meV, which is four spacings of the lower half of the modes. The modes have Bose–Einstein statistics, and the structure is frozen at every temperature. Anharmonicity, the long free paths of sound waves, any electrons' heat and a film's interfaces are left out.", "known_error": "It usually reads low, and it failed its check on films. For about 55 bulk oxide glasses at room temperature, it gave a median 0.8 of the measured value, and 0.65 to 1.1 for eight in ten. About a quarter of those were measured as diffusivities, which we multiplied by our own heat capacities. For 19 oxide and nitride films the median was 0.8 too, but that range was 0.5 to 1.6, and it predicted the changes between one laboratory's films no better than assuming none. In–Zn and In–Ga–Zn oxides read 0.45 to 0.75, and no oxide of Hf or Zr could be checked. Other temperatures are nearly unchecked, and the cold values can be much lower still, as Si₃N₄'s was at 100 K.", "numerical_tests": "In tests on three to fourteen oxide cells each, other k-points, a higher cutoff or HSE06 moved the value at 300 K by under 2%. Twice the atoms moved Al₂O₃'s by 2%, and SiO₂'s by −1 ± 8%. VASP's force constants, with our own sum, agreed within 3% in two cells.", "at_300_k_w_per_m_k": 0.875, "its_standard_error_over_the_cells": 0.02, "by_cell_at_300_k_w_per_m_k": {"1": 0.9, "2": 0.89, "3": 0.84, "4": 0.924, "5": 0.884, "6": 0.814}, "thermal_diffusivity_at_300_k_mm2_per_s": 0.337, "by_temperature_w_per_m_k": {"100 K": 0.405, "150 K": 0.574, "200 K": 0.707, "250 K": 0.805, "300 K": 0.875, "400 K": 0.965, "500 K": 1.02, "600 K": 1.05}}, "minimum_thermal_conductivity": {"method": "Cahill and Pohl's formula, for comparison, with the speeds of sound from Voigt's averages of VASP's r²SCAN+rVV10 elastic constants. For those a learned potential proposed how the ions follow a strain.", "known_error": "For about 75 oxides and nitrides, the value at 300 K was a median 1.0 times the measured one, and 0.7 to 1.6 for eight in ten. Such cells' Young's moduli average about a fifth under the measured ones, so the speeds are probably a tenth low.", "longitudinal_and_transverse_speeds_km_per_s": [4.96, 2.56], "at_300_k_w_per_m_k": 0.96, "at_high_temperature_w_per_m_k": 1.1}, "thermodynamics": {"method": "Our harmonic sums over the same r²SCAN+rVV10 modes of our DFT code, at constant volume.", "known_error": "They weren't checked against measurements. They leave out anharmonicity, expansion, the glass transition and the configurational entropy.", "heat_capacity_j_per_g_k": {"100 K": 0.128, "150 K": 0.195, "200 K": 0.248, "250 K": 0.288, "300 K": 0.317, "400 K": 0.355, "500 K": 0.377, "600 K": 0.39}, "vibrational_entropy_at_300_k_j_per_k_and_mole_of_atoms": 19.4, "zero_point_energy_mev_per_atom": 69.7}, "vibrations": {"method": "Our sums over the same harmonic r²SCAN+rVV10 modes and Allen–Feldman diffusivities of our DFT code, with the cells pooled. A participation ratio is 1 where all atoms share a mode's energy equally.", "known_error": "They weren't checked against measurements. In four cells of various glasses, VASP's wavenumbers agreed within about 5 cm⁻¹ (root mean square). So small a cell describes the lowest band poorly, and overstates a localised mode's participation ratio.", "columns": ["per cent of the modes", "their mean diffusivity in mm²/s", "per cent of the conductivity at 300 K", "their mean participation ratio at Γ", "per cent of the infrared intensity at Γ, by the Born charges of every cell"], "by_wavenumber_per_cm": {"0 to 50": [1.7, 0.808, 5.5, 0.18, 0.1], "50 to 100": [7.3, 0.47, 13.4, 0.22, 0.7], "100 to 150": [9.3, 0.372, 13.3, 0.24, 1.4], "150 to 200": [8.6, 0.325, 10.4, 0.33, 3.2], "200 to 250": [8.0, 0.282, 8.1, 0.38, 7.1], "250 to 300": [7.1, 0.284, 6.9, 0.38, 10.1], "300 to 350": [7.4, 0.306, 7.4, 0.37, 14.2], "350 to 400": [7.2, 0.326, 7.2, 0.37, 11.5], "400 to 450": [7.1, 0.328, 6.6, 0.37, 12.0], "450 to 500": [7.0, 0.307, 5.6, 0.35, 10.5], "500 to 550": [6.6, 0.286, 4.5, 0.32, 8.4], "550 to 600": [5.7, 0.281, 3.5, 0.3, 6.5], "600 to 650": [4.6, 0.287, 2.6, 0.29, 5.3], "650 to 700": [3.2, 0.312, 1.7, 0.3, 2.7], "700 to 750": [3.4, 0.312, 1.7, 0.28, 1.8], "750 to 800": [3.1, 0.225, 1.0, 0.21, 1.8], "800 to 850": [1.8, 0.152, 0.3, 0.13, 0.9], "850 to 900": [0.8, 0.138, 0.1, 0.05, 1.5], "900 to 950": [0.3, 0.109, 0.0, 0.02, 0.3]}}, "dielectric_response": {"method": "Perturbation theory in r²SCAN+rVV10 by our DFT code, on a shifted 2×2×2 mesh, with the ions' part from the harmonic modes at Γ. One soft mode can dominate that part in a cell, so these are medians over every cell.", "known_error": "These weren't themselves checked against measurements. In 356 oxide cells both constants were a median 2% above those of a method in VASP, whose static constant erred by about 25% against measured oxides. That one was 1.6 to 1.8 times too high for five of nine films with much La or Zr, and only 0.4 to 0.6 of the four highest measured constants, those of Nb₂O₅, SrTa₂O₆, LaLuO₃ and a bismuth borate.", "electronic_dielectric_constant": 4.75, "static_dielectric_constant": 22.2, "mean_born_charges_e": {"Hf": 5.14, "O": -2.54, "Ti": 4.85}}, "run_times": ["r²SCAN+rVV10 relaxation, perturbation theory with a field and Allen–Feldman sums in our DFT code, 6 runs (99 to 102 atoms): 748 to 889 s each on 16 vCPUs (AMD EPYC)."]}